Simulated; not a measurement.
{"formula": "YPd4In2Ga", "space_group": "R-3m", "property": "relaxed structure and formation energy", "method": {"name": "r²SCAN", "program": "dft", "known_error": "On alloys and other crystals with few anions or none in our tests, it missed measured formation enthalpies by 0.05 eV per atom and volumes by 1.5% on average. Its competing phases and elements may have used any of our builds. Put on one zero, their energies agreed within 0.13 meV per atom in nine of ten, but about one magnetic run in fifty ended in another state."}, "notes": ["A learned potential took the relaxation's first steps, and DFT finished it. No distortion of lower symmetry was looked for, except any that an order of spins or orbitals brings, so the crystal may be unstable against one.", "The hull is built from a list of measured and predicted phases of these elements, in the same method. Most of those were relaxed by a learned potential and then loosely by DFT, which in a few left the potential's cell as it was.", "In our tests the cohesive energies of 22 transition metals missed by 0.4 eV per atom on average, and a compound carries its elements' errors in proportion.", "The states at the Fermi level are averaged over about 0.1 eV.", "A label such as Pd1 counts that element's sites, in the structure's order.", "Our list of phases has no other structure of this formula, so none was compared."], "values": {"formation_energy_eV_per_atom": -0.693, "energy_above_hull_meV_per_atom": 72, "cohesive_energy_eV_per_atom": 4.21, "band_gap_eV": 0.0, "states_at_fermi_level_per_eV_per_atom": 0.41, "unenhanced_sommerfeld_coefficient_mJ_per_K2_per_mol_of_atoms": 0.96, "density_g_per_cm3": 9.48, "volume_Å3_per_atom": 17.81, "magnetic_order": "none", "dimensions_of_bonding": 3, "is_polar": false, "nearest_neighbours_Å": {"Pd–Ga": 2.49, "Pd–In": 2.73, "Y–Pd": 2.99}, "neighbours": {"Y": "8 Pd at 2.99 Å and 6 In at 3.26 Å", "Pd1": "4 In (1 at 2.78 and 3 at 2.91 Å), 3 Ga at 2.81 Å, 1 Y at 2.99 Å and 6 Pd at 3.15 Å", "Pd2": "1 Ga at 2.49 Å, 4 In (3 at 2.73 and 1 at 3.19 Å), 3 Y at 2.99 Å and 3 Pd at 3.15 Å", "In": "8 Pd at 2.73 to 3.19 Å and 3 Y at 3.26 Å", "Ga": "8 Pd (2 at 2.49 and 6 at 2.81 Å, the nearest two 180° apart) [cube]"}, "shortest_distances_of_other_pairs_Å": {"In–Ga": 3.32}, "lowest_mixture_of_other_formulas": [{"formula": "YPd3In2", "space_group": "Pnma", "share_of_atoms": 0.525, "formation_energy_eV_per_atom": -0.791, "structure_is_by_analogy": true}, {"formula": "YPd6Ga4", "space_group": "P-6m2", "share_of_atoms": 0.275, "formation_energy_eV_per_atom": -0.785, "structure_is_from": "Alexandria"}, {"formula": "Pd2In3", "space_group": "P-3m1", "share_of_atoms": 0.125, "formation_energy_eV_per_atom": -0.556, "structure_is_from": "the Materials Project"}, {"formula": "YPd3Ga2", "space_group": "P6_3/mmc", "share_of_atoms": 0.075, "formation_energy_eV_per_atom": -0.853, "structure_is_from": "Alexandria"}], "energy_above_that_mixture_meV_per_atom": 72}, "structure": {"cell": {"a": 4.644, "c": 22.888}, "sites": [["Y", "3a", 0, 0, 0], ["Pd", "6c", 0, 0, 0.1304], ["Pd", "6c", 0, 0, 0.3914], ["In", "6c", 0, 0, 0.252], ["Ga", "3b", 0, 0, 0.5]], "relaxed_in": "r²SCAN", "before_relaxation": {"source": "a calculated one from the Alexandria database", "space_group": "R-3m", "cell": {"a": 4.711, "c": 22.726}, "sites": [["Y", "3a", 0, 0, 0], ["Pd", "6c", 0, 0, 0.1307], ["Pd", "6c", 0, 0, 0.3892], ["In", "6c", 0, 0, 0.2537], ["Ga", "3b", 0, 0, 0.5]]}}, "notes_on_the_results": {"notes": ["The formation energy is relative to hcp Y (ferromagnetic in r²SCAN, unlike the real metal; the moments lower that metal by about 40 meV per Y atom), fcc Pd (ferromagnetic in r²SCAN, unlike the real metal; the moments lower that metal by about 10 meV per Pd atom), tetragonal In and α-Ga.", "No lower state came from starting with parallel spins."]}, "run_times": {"relaxation_and_ground_state": ["The learned potential PET-MAD, first guess at the structure, which DFT may not use (8 atoms): 10 s on 4 vCPUs (Intel Xeon).", "r²SCAN single point, 5 runs (8 atoms): from 9 s (64 k-points, spin-polarised) to 15 s (784 k-points) on 4 vCPUs (AMD EPYC), summing to 59 s.", "r²SCAN relaxation (8 atoms, 256 k-points, 6 steps): 16 s on 4 vCPUs (AMD EPYC).", "r²SCAN single point with band energies (8 atoms, 338 k-points, bands at 154 k-points): 20 s on 4 vCPUs (AMD EPYC).", "Together these used 7.0 vCPU-minutes."]}}